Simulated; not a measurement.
{"formula": "La3CuN", "space_group": "P4/mbm", "property": "optical response and colour of a metal", "method": {"name": "r²SCAN+rVV10", "program": "dft", "known_error": "In our tests on 21 metals, its reflectance near 633 nm missed the measured one by 4 percentage points in the median, but by 19 to 28 in copper, TiN and AuAl₂, and in an earlier test by 38 in VN."}, "notes": ["The spectrum is that of independent particles, without local fields or spin–orbit coupling. The free electrons' damping isn't calculated, but taken as 0.1 eV. The transitions between bands are smeared by 0.1 eV, and their lifetimes, which would smooth peaks and dips, are left out.", "A reflectance is a flat surface's at normal incidence, and the colour is that of its mirror reflection in daylight. They and ε are means over polarisations. The film is free-standing and has that mean ε, and the sunlight is AM1.5G. The sphere is far smaller than the wavelength, and a value for a range is a mean over photon energy.", "r²SCAN+rVV10 puts the filled d bands of Cu too high, so any transitions from them begin too low, in a true metal by some tenths of an eV. r²SCAN+rVV10 misplaces the f levels of La, so the transitions from or to them are unreliable.", "The lowest plasmon is taken as the first energy at which ε₁ rises through zero with an ε₂ under 2, or under 5 if that zero is sharp. The strongest peak of energy loss can lie far higher."], "caution": "The crystal's structure or ground state is in some doubt; see the notes after the results.", "values": {"unscreened_plasma_energy_of_free_electrons_eV": 3.23, "least_unscreened_plasma_energy_over_polarisations_eV": 2.75, "polarisation_of_plasmon_and_onset": "along c", "lowest_plasmon_eV": 6.82, "interband_onset_eV": null, "reflectance_percent": {"450 nm": 41, "550 nm": 49, "633 nm": 55, "650 nm": 56}, "permittivity_at_633_nm": {"ε1": -4.9, "ε2": 12}, "interband_ε2": {"0.5 eV": 84, "0.75 eV": 47, "1 eV": 24, "1.25 eV": 24, "1.5 eV": 17, "2 eV": 11, "3 eV": 8.0, "5 eV": 6.0}, "plasmonic_quality_−ε1/ε2_at_633_nm": 0.41, "colour_CIELAB": {"L*": 76, "a*": 0, "b*": 9, "C*": 9}, "sunlight_absorbed_by_an_opaque_piece_percent": 43, "daylight_through_a_10_nm_film_percent": 38, "width_of_hyperbolic_range_eV": 0.0, "absorption_of_a_small_sphere_in_water_um2_per_um3": {"400 to 700 nm": 27, "700 to 1350 nm": 6.8}, "mean_interband_ε2_from_800_to_2500_nm": 36}, "structure": {"cell": {"a": 6.954, "c": 5.097}, "sites": [["La", "2a", 0, 0, 0], ["La", "4h", 0.1823, 0.6823, 0.5], ["Cu", "2d", 0, 0.5, 0], ["N", "2b", 0, 0, 0.5]], "relaxed_in": "r²SCAN+rVV10", "starting_structure": "a calculated one from the Alexandria database"}, "ground_state": {"method": "r²SCAN+rVV10", "program": "dft", "energy_above_hull_meV_per_atom": 75, "magnetic_order": "none"}, "notes_on_the_results": {"notes": ["The free electrons' plasma energy is 3.23 eV (2.7 across c and 4.0 along c). The plasmon is given for light polarised along c, where the crystal conducts best. That polarisation's ε₁ first rises through zero at 3.19 eV, but with an ε₂ of 5.7 that is too damped to count as a plasmon. The lowest zero that is sharp, or has little loss, is the plasmon at 6.82 eV. By axis, the lowest plasmons are: none under 8 eV (a zero at 2.69 eV is too damped) across c and 6.82 eV (a zero at 3.19 eV is too damped) along c.", "For light polarised along c, the ε₂ of the transitions between bands is already over 1 at 0.3 eV, the lowest energy that is looked at, so no onset is given. A clear window, in which it stays under 1 just above the plasmon, is looked for only where the plasmon lies under 5 eV.", "At 633 nm, by axis, ε is −3.2 + 12i across c and −8.5 + 13i along c. Depending on the polarisation, it reflects 51% across c and 63% along c, a contrast of 12 points.", "The absorption of a small sphere of it in water has no strong, clear peak between 0.5 and 5 eV, but rises to 82 μm² per μm³ by 5 eV. The sphere's plasmon needs ε₁ near −3.5 and a small ε₂.", "From 3.19 eV to 3.68 eV, ε₁ is negative for one polarisation and positive for another, and that is the widest of several such stretches. But to count as hyperbolic it has to be larger in size than ε₂ in both, and no such range is 0.05 eV wide. Within that stretch it comes nearest at 3.60 eV, where ε is −0.27 + 7.6i across c and 1.1 + 5.9i along c.", "The remaining notes are on the crystal's structure and ground state.", "The crystal lies 75 meV per atom above another structure of this formula, one built by analogy with a form of La₃ZnN, in space group Pnma."]}, "run_times": {"this_property": ["r²SCAN+rVV10 single point with independent-particle optics (10 atoms, 250 k-points, 201 bands, k·p interpolation between the k-points): 4.0 min on 4 vCPUs (Intel Xeon)."]}}